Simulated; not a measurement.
{"formula": "Mn3Ge", "space_group": "P6_3/mmc", "property": "relaxed structure and ground state", "method": {"name": "HSEsol", "program": "dft", "in_general": "The crystal is relaxed with density functional theory in a plane-wave PAW code, using HSEsol, a hybrid of PBEsol with a quarter of exact exchange at short range, with spin. DFT starts from a learned potential's guess (PET-MAD or PET-OMat) where that lies near the starting structure, and from the starting structure too where the guess goes far. A few collinear magnetic orders are tried wherever a moment survives, and the relaxation keeps the starting symmetry unless such an order lowers it. All this is at 0 K, for perfectly ordered crystals, without zero-point energy, spin–orbit coupling, a Hubbard U or long-range dispersion forces. Here r²SCAN relaxes each crystal first and searches its magnetic orders. HSEsol then relaxes it again on a coarser k-mesh, and its energy is corrected to the usual mesh by the change that r²SCAN shows between the two. In HSE06, where we tested it, that leaves an error of about 2 meV per atom in an insulator, and up to 20 in a metal. Where both functionals give a crystal no moments and a gap of over 0.15 eV, and r²SCAN shows that the coarser mesh displaces its structure, that is corrected in the same way.", "caveats": ["In a magnetic alloy or element, HSEsol has several states of the d orbitals, and one of lower symmetry may lie below this one. In our tests in HSE06 one did in four of eight such metals, by 0.04 to 0.21 eV per atom. Opposed spins can themselves lower the symmetry and reach such a state, so the difference between the two orders may be off by as much.", "HSEsol keeps HSE06's screening length, which HSE06's authors chose partly by its agreement with 13 solids' measured band gaps.", "Real crystals have a little extra Mn on the Ge sites. This is the ideal Mn₃Ge."]}, "notes": ["In a magnetic alloy or element, HSEsol has several states of the d orbitals, and one of lower symmetry may lie below this one. In our tests in HSE06 one did in four of eight such metals, by 0.04 to 0.21 eV per atom. Opposed spins can themselves lower the symmetry and reach such a state, so the difference between the two orders may be off by as much.", "HSEsol began from r²SCAN's result, and ran on a coarser k-mesh. Its energy is corrected to the usual mesh by the change that r²SCAN shows between the two, which in a metal leaves it uncertain by 5 to 20 meV per atom."], "structure": {"cell": {"a": 5.656, "c": 4.468}, "sites": [["Mn", "6h", 0.833, 0.666, 0.25], ["Ge", "2c", "1/3", "2/3", 0.25]], "relaxed_in": "HSEsol", "starting_structure": "a calculated one from the Materials Project", "before_relaxation": {"space_group": "P6_3/mmc", "cell": {"a": 5.178, "c": 4.178}, "sites": [["Mn", "6h", 0.8387, 0.6774, 0.25], ["Ge", "2c", "1/3", "2/3", 0.25]]}}, "values": {"volume_Å3_per_atom": 15.48, "density_g_per_cm3": 6.37, "formation_energy_eV_per_atom": -0.103, "band_gap_eV": 0.0, "magnetic_order": "ferrimagnetic", "net_spin_moment_μB_per_formula_unit": 4.09, "largest_atomic_spin_moment_μB": 4.2}, "notes_on_the_results": {"notes": ["Relaxed Mn₃Ge: space group P6_3/mmc, 8 atoms in the primitive cell, 15.48 Å³ per atom, 6.37 g/cm³", "Neighbours: Mn has 4 Ge (2 at 2.77 and 2 at 2.83 Å) and 8 Mn (4 at 2.77, 2 at 2.82 and 2 at 2.83 Å) [anticuboctahedron]. Ge has 12 Mn (6 at 2.77 and 6 at 2.83 Å) [anticuboctahedron]. The shortest Ge–Ge distance is 3.96 Å.", "Formation energy: −0.103 eV per atom, from antiferromagnetic δ-Mn (space group Im-3m, not its usual form) and Ge (space group Fd-3m).", "Magnetism: ferrimagnetic, with a net moment of 4.09 μB per formula unit (μ₀M = 0.770 T). Spins are opposed in 2/3 of the Mn–Mn pairs at 2.77 Å and in 2/3 at 2.83 Å. The moments within atomic spheres, whose radii are about 0.4 of each atom's shortest bond and so grow with it, are Mn 4.14 and −4.20; Ge −0.05 μB. r²SCAN searched the magnetic orders from 14 collinear starts, and its best with opposed spins was then relaxed in HSEsol, as were parallel spins. In HSEsol it lies 86 meV per Mn below them, give or take 27 on these k-meshes. In r²SCAN itself, the best order with opposed spins lies 88 meV per Mn below parallel spins.", "This order strains the crystal by up to 0.5% and shifts atoms by up to 0.07 Å, which is averaged out in the structure above.", "r²SCAN had relaxed the crystal to 13.66 Å³ per atom.", "Band gap (HSEsol): none, so it is a metal."], "on_the_method": {"caveats": ["Its ground state is ferrimagnetic by opposed spins, unequal in size or number, on sites that are all alike in the starting structure."]}}, "run_times": {"this_calculation": ["r²SCAN single point, 14 runs (8 atoms, spin-polarised): from 21 s (150 k-points) to 1.9 min (392 k-points, light settings) on 4 vCPUs, summing to 16 min.", "r²SCAN single point, 10 runs (spin-polarised): from 13 s (16 atoms, 192 k-points, light settings) to 41 s (16 atoms, 550 k-points) on 16 vCPUs, summing to 4.3 min.", "r²SCAN relaxation, 4 runs (spin-polarised): from 29 s (8 atoms, 441 k-points, 5 steps) to 2.3 min (16 atoms, 180 k-points, 9 steps) on 16 vCPUs, summing to 5.8 min.", "HSEsol single point, 4 runs (8 atoms, 150 k-points, spin-polarised): 1.9 to 8.3 min each on 16 vCPUs, summing to 17 min.", "HSEsol relaxation, 3 runs (8 atoms, spin-polarised): from 4.0 min (90 k-points, 3 steps) to 20 min (150 k-points, 6 steps) on 16 vCPUs, summing to 29 min.", "Together these used 16 vCPU-hours."]}}